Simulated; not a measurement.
{"formula": "AgCu2GaTe4", "space_group": "I-42m", "property": "band gap", "method": {"name": "HSE06, without phonons or spin–orbit coupling", "program": "dft", "known_error": "In our tests HSE06 closed several narrow gaps, of up to 0.3 eV, and an optical one of 0.75 eV. A zero can also be false where the real crystal has a lower symmetry."}, "notes": ["The calculation keeps the crystal's symmetry, so it could miss a gap that needs orbitals or charges to order, or atoms to pair."], "structure": {"cell": {"a": 6.068, "c": 11.768}, "sites": [["Ag", "2a", 0, 0, 0], ["Cu", "4d", 0, 0.5, 0.25], ["Ga", "2b", 0, 0, 0.5], ["Te", "8i", 0.2434, 0.2434, 0.365]], "relaxed_in": "r²SCAN+rVV10", "starting_structure": "a calculated one from the Alexandria database"}, "values": {"band_gap_eV": 0.0, "band_gap_with_spin_orbit_eV": null}, "ground_state": {"method": "r²SCAN+rVV10", "program": "dft", "energy_above_hull_meV_per_atom": 36, "band_gap_eV": 0.0, "band_gap_with_spin_orbit_eV": 0.0, "magnetic_order": "none"}, "notes_on_the_results": {"notes": ["HSE06 with spin–orbit coupling wasn't run, since so plain a metal would have no gap with it either."]}, "run_times": {"this_property": ["HSE06 single point with band energies (8 atoms, 75 k-points, bands at 8 k-points): 37 s on 16 vCPUs (AMD EPYC).", "HSE06 single point (8 atoms, 75 k-points): 20 s on 16 vCPUs (AMD EPYC).", "Together these used 15 vCPU-minutes."]}}